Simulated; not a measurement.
{"formula": "LaPdSn2", "space_group": "Cmcm", "property": "Mössbauer parameters", "of": {"nucleus": "119Sn"}, "method": {"name": "r²SCAN", "program": "dft", "known_error": "In our tests its isomer shifts missed 27 measured ones by 0.12 mm/s on average, and its splittings were typically a quarter off, and too large for tin(II)."}, "notes": ["The parameters are for atoms at rest. The splitting has the sign of eQVzz, for the excited nucleus's tabulated quadrupole moment Q of −132 mb (Stone, IAEA, INDC(NDS)-0833, 2021). A site's number counts its element's sites in the structure's order.", "The isomer shift is against CaSnO₃ or SnO₂, from the density at the nucleus by a straight line that is fitted to measured shifts. How well it ranks similar crystals hasn't been tested.", "Spin–orbit coupling is left out, which can move the gradients at and beside Sn. In our tests it moved some heavy elements' by next to nothing, and Bi's in Bi₂Se₃ by over half."], "structure": {"cell": {"a": 4.553, "b": 19.24, "c": 4.634}, "sites": [["La", "4c", 0, 0.1081, 0.25], ["Pd", "4c", 0, 0.323, 0.25], ["Sn", "4c", 0, 0.458, 0.25], ["Sn", "4c", 0, 0.7488, 0.25]], "relaxed_in": "r²SCAN", "starting_structure": "a calculated one from the Materials Project"}, "values": {"sites": {"Sn1": {"isomer_shift_mm_per_s": 1.88, "quadrupole_splitting_mm_per_s": -0.85, "Vzz_1e21_V_per_m2": 10.2, "asymmetry": 0.23, "Vzz_axis": "along c"}, "Sn2": {"isomer_shift_mm_per_s": 1.77, "quadrupole_splitting_mm_per_s": 1.3, "Vzz_1e21_V_per_m2": -15.6, "asymmetry": 0.04, "Vzz_axis": "along b"}}, "mean_isomer_shift_mm_per_s": 1.82}, "ground_state": {"method": "r²SCAN", "program": "dft", "energy_above_hull_meV_per_atom": 0, "magnetic_order": "none"}, "notes_on_the_results": {"notes": ["By Löwdin's projections, Sn1's valence shell holds 1.36 s and 2.90 p electrons, of which the p orbital along the axis of Vzz holds 0.85 electrons, and the two across it 1.03 each on average; Sn2's valence shell holds 1.37 s and 2.80 p electrons, of which the p orbital along the axis of Vzz holds 1.09 electrons, and the two across it 0.85 each on average. These counts move charge from anions to cations, so they compare only between sites with like neighbours, and to about 0.03 electron. They can explain a change of tens of percent in a gradient, but no smaller one. In a few test crystals an s electron was worth about +3.6 mm/s of shift, and a p electron −0.4."]}, "run_times": {"this_property": ["r²SCAN single point with electric field gradients, 2 runs (8 atoms): 11 s (1,050 k-points) and 38 s (1,944 k-points) on 16 vCPUs.", "r²SCAN single point (8 atoms, 540 k-points): 19 s on 4 vCPUs (AMD EPYC).", "Together these used 14 vCPU-minutes."]}}